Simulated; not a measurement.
{"formula": "CaPd4Au8", "space_group": "I4/mmm", "property": "Bader charges", "method": {"name": "r²SCAN, with Bader's analysis of the density", "program": "our DFT code", "known_error": "In our tests on over 100 crystals, our DFT code's and VASP's mean charges of an element differed by 0.01 e in the median, and by about 0.3 e at most, in perchlorates, where our DFT code's match a calculation with all the electrons."}, "notes": ["A Bader charge is not an oxidation state: in a salt it's usually smaller, and in an alloy it also counts how the atoms share the space.", "Our own script averages the atoms' charges, and gives any maximum of the density on a bond between two like atoms of a non-metal or metalloid to those atoms.", "Electrons between the atoms, as in an electride, count as an atom's unless the density has a maximum there.", "The values leave out spin–orbit coupling."], "values": {"mean_charges_e": {"Ca": 1.54, "Pd": -0.02, "Au": -0.18}, "mean_basin_volumes_Å3": {"Ca": 13.7, "Pd": 15.6, "Au": 20.0}}, "structure": {"cell": {"a": 9.217, "c": 5.558}, "sites": [["Ca", "2a", 0, 0, 0], ["Pd", "8f", 0.25, 0.25, 0.25], ["Au", "8i", 0.336, 0, 0], ["Au", "8j", 0.2795, 0.5, 0]], "relaxed_in": "r²SCAN", "starting_structure": "a calculated one from the Alexandria database"}, "ground_state": {"method": "r²SCAN", "program": "our DFT code", "energy_above_hull_meV_per_atom": 32, "magnetic_order": "none"}, "run_times": {"this_property": ["Our DFT code, r²SCAN single point with Bader charges (13 atoms, 384 k-points): 43 s on 4 vCPUs (AMD EPYC)."]}}